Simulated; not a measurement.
{"formula": "Li4Sn3O8", "space_group": "R-3m", "property": "refractive index and optical absorption", "method": {"name": "r²SCAN by independent particles, moved to HSE06's gap, without excitons, local fields, phonons or spin–orbit coupling", "program": "dft", "known_error": "In our tests on 54 crystals with direct gaps over 1.2 eV, it missed the refractive index measured below the gap by 3% on average, while Abbe numbers were about a quarter too high, and absorption near the edge was often only half the measured."}, "notes": ["The remaining notes are on the crystal's structure and ground state.", "The gap in r²SCAN is typically 20 to 30% too narrow, by our tests."], "values": {"refractive_index_at_long_wavelengths": 1.79, "electronic_permittivity": 3.2, "refractive_index_at_589_nm": 1.82, "refractive_index_at_589_nm_by_polarisation": {"across c": 1.84, "along c": 1.77}, "birefringence_at_long_wavelengths": 0.067, "birefringence_at_589_nm": 0.071, "abbe_number": 42, "onset_of_direct_absorption_at_1_per_μm_eV": 4.9, "onset_above_band_gap_eV": 0.47, "onset_of_direct_absorption_at_10_per_μm_eV": 5.48, "direct_absorption_at_589_nm_per_μm": 0, "efficiency_of_an_ideal_solar_cell_0.5_μm_thick_by_direct_absorption_percent": 0.0}, "structure": {"cell": {"a": 6.171, "c": 15.474}, "sites": [["Li", "3a", 0, 0, 0], ["Li", "3b", 0, 0, 0.5], ["Li", "6c", 0, 0, 0.3602], ["Sn", "9d", 0.5, 0, 0.5], ["O", "6c", 0, 0, 0.2389], ["O", "18h", 0.1602, 0.8398, 0.0954]], "relaxed_in": "r²SCAN", "starting_structure": "a calculated one, made by putting other elements into a structure from the Materials Project or the Crystallography Open Database and relaxing it with the learned potential PET-OMat"}, "ground_state": {"method": "r²SCAN", "program": "dft", "energy_above_hull_meV_per_atom": 56, "magnetic_order": "none"}, "notes_on_the_results": {"notes": ["Every transition is moved up by 1.04 eV, which makes the least direct gap 4.43 eV, as in HSE06. That is also its band gap.", "The transition across r²SCAN's least direct gap, at Γ, is forbidden or nearly so: its Kane energy 2|p|²/m is under 0.01 eV. The first transition at that point whose mean Kane energy is 1 eV or more lies 0.49 eV higher.", "Direct absorption that is under 1 per μm, but can still matter in a thick piece, begins at the least direct gap of 4.43 eV.", "The polarisations' onsets lie close together: their spread, from where one reaches 1 per μm to where all do, is 0.05 eV.", "Up to 11 eV, the mean ε₂, smoothed by 0.1 eV, has a peak of 5.0 at 10.1 eV.", "The onsets share the error of HSE06's gap. In our tests on crystals other than halides to which it gave 4 to 6 eV, HSE06 missed 14 measured band gaps by 0.4 eV on average, nearly always too narrow, and 28 edges of absorption by as much, either way."]}, "run_times": {"this_property": ["HSE06 single point with band energies (15 atoms, 3×3×3 k-mesh, bands at 4 k-points): 11 s on 16 vCPUs (AMD EPYC).", "r²SCAN single point with independent-particle optics (15 atoms, 100 k-points, 91 bands, k·p interpolation between the k-points): 57 s on 4 vCPUs (Intel Xeon).", "r²SCAN single point with independent-particle optics (15 atoms, 100 k-points, 1 k-point for the optics, 23 empty bands): 16 s on 4 vCPUs (Intel Xeon).", "Together these used 7.8 vCPU-minutes."]}}